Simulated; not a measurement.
{"formula": "Ga3AlP4", "space_group": "P-43m", "property": "barrier to an ion's migration", "of": {"ion": "Al", "charge": 3, "mechanism": "vacancy", "path": "the easiest"}, "method": {"name": "r²SCAN in a supercell, on paths from nudged elastic bands in the learned potential PET-OMat", "program": "The DFT code, with UPET 0.3.1 and ASE 3.30 for the paths"}, "notes": ["The barrier is the least energy, above the lowest form of one isolated vacancy, at which the hops that were found join into an endless path. The energy to make the vacancy, its binding to other defects, and zero-point motion are left out.", "The potential's own values and the size corrections come from structures that the learned potential PET-OMat relaxed and DFT didn't. The potential was trained on PBE, and has no notion of charge.", "Each energy has its own size correction, for the strain between the defect and its periodic copies, which the potential finds in a cell of 256 atoms. By a sum over point charges, the charge's interaction with its copies makes the barrier too high by about 5.0 eV divided by the static permittivity, which wasn't calculated.", "Within one search, any second potential only recalculates the energies, with no atom moved, and its figures aren't given here.", "The search follows a limited number of forms and hops, and can miss a lower path.", "Fixed settings of the search for hops, unless a run says otherwise: BFGS relaxes the defect's forms to 0.015 eV/Å or for 150 steps, whichever comes first. A band starts with 5 to 9 images between its ends, and has springs of 1 eV/Å² and the improved tangent. FIRE moves it to 0.3 eV/Å or for 25 steps, and then, with its top image climbing and looser limits for the others, to 0.04 eV/Å or for 80 steps. A band that passes a resting place is split there. A top image that hasn't settled is then moved on its own, by BFGS. A hop is given up if its ends relax to other places, if over 0.12 eV/Å is left on its top image, or if an atom jumps over 2.2 Å between images. In a larger cell BFGS relaxes each form and saddle to 0.01 eV/Å or for 110 steps, with a saddle kept from moving along its band. Any band still running 120 minutes into the search is stopped, and so is any relaxation at 180 minutes.", "Fixed settings of DFT's correction of a hop: it takes up to 10 quasi-Newton steps, which start from the potential's force constants and move no atom over 0.2 Å. They end once the next is predicted to change the energy by under 0.02 eV, or 0.06 after the last that is allowed, and that change is added. A saddle whose first forces reach 0.15 eV/Å (rms) is also tested by a step off it, if any step is left.", "The remaining notes are on the crystal's structure and ground state.", "The gap in r²SCAN is typically 20 to 30% too narrow, by our tests."], "caution": "Some of these results are doubtful; see the notes after them.", "structure": {"cell": {"a": 5.46}, "sites": [["Ga", "3c", 0, 0.5, 0.5], ["Al", "1a", 0, 0, 0], ["P", "4e", 0.25, 0.25, 0.25]], "relaxed_in": "r²SCAN", "starting_structure": "an ordered model of a disordered alloy, made by putting other elements into a structure from the Materials Project or the Crystallography Open Database and relaxing it with the learned potential PET-OMat"}, "values": {"barrier_by_its_own_sites_alone_eV": 3.65, "path_crosses_the_crystal": "in all three directions", "hops_calculated_in_DFT": [{"between": "two Al sites", "length_Å": 5.46, "direction": "along ⟨100⟩", "saddle_above_the_lowest_form_eV": 3.65}], "neighbours_of_the_moving_ion": {"at_the_limiting_saddle": "3 P at 2.25 to 2.53 Å and 4 Ga at 2.87 to 3.09 Å", "nearest_other_atom_there": "P at 2.92 Å", "nearest_P_there_had_they_not_moved": "2.03 to 2.73 Å", "nearest_P_when_it_is_on_its_lattice_site": "4 at 2.36 Å"}, "size_correction_in_the_barrier_eV": -0.16, "by_the_learned_potential_alone": {"barrier_by_its_own_sites_alone_eV": 3.2, "energies_along_the_limiting_hop_without_size_correction_eV": [0.0, 0.1, 0.61, 2.13, 3.36, 3.32, 3.35, 2.59, 0.81, 0.1, 0.0], "limiting_hop_bows_by_Å": 0.0}}, "ground_state": {"method": "r²SCAN", "program": "dft", "energy_above_hull_meV_per_atom": 3, "magnetic_order": "none"}, "notes_on_the_results": {"notes": ["Only hops between Al's own sites were tried, and the limiting one is 5.46 Å long, while Ga has like sites 3.86 Å from them. A path by way of those is probably lower, so this needn't be Al's real barrier. In three zinc-blende alloys, an ion's barrier by such long hops was 1.7 to 2.3 times that by short ones, at a composition where it had most of the sites.", "The supercell has 64 atoms and repeats every 10.9 Å, with the crystal's lattice held. The vacancy is made by removing Al³⁺, against a uniform background charge, so no polaron goes with it. A real vacancy may take a lower charge than that. PET-MAD was tried first, but didn't reach the saddle of a hop that might decide the barrier.", "On the potential's vacancy and saddle, r²SCAN found forces of 0.26 eV/Å (rms). Relaxing them in r²SCAN moved atoms by up to 0.20 Å. That took 2 steps for the vacancy and 3 steps for the saddle.", "The potential's own barrier is rough, as any over 3 eV is, since a potential learns few cells that are so squeezed."]}, "run_times": {"this_property": ["The learned potential PET-MAD, relaxations and nudged elastic bands for a vacancy's hops (63 atoms, at least 1 path, minima and saddles relaxed again with 255 atoms): 8.5 min on 16 vCPUs (Intel Xeon).", "The learned potential PET-OMat, relaxations and nudged elastic bands for a vacancy's hops (63 atoms, at least 1 path, minima and saddles relaxed again with 255 atoms): 4.4 min on 16 vCPUs (Intel Xeon).", "The learned potential PET-OMat, finite-difference Hessian to precondition DFT's steps, 2 runs (63 atoms): 25 to 29 s each on 4 vCPUs (Intel Xeon).", "r²SCAN single point, 8 runs (63 atoms, 1 k-point, charged cell): 18 to 21 s each on 4 vCPUs (AMD EPYC), summing to 2.6 min.", "Together these used 3.7 vCPU-hours."]}}